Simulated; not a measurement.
{"formula": "GaP", "space_group": "F-43m", "property": "an insulator's band gap by Slater's half-occupation idea, a semilocal stand-in for GW", "method": {"name": "the DFT-1/2 method, starting from the crystal as relaxed in r²SCAN", "program": "VASP 6.6.1; Quantum ESPRESSO 7.5 for the free atoms' tabulated potentials", "run_in": "PBEsol-1/2", "in_general": "Ferreira, Marques and Teles's method (2008) adds to PBEsol the change in an atom's potential on losing half an electron, cut off to give the widest gap. It is self-consistent, without spin–orbit coupling. Against Tran and Blaha's measured gaps (2017), ours average 0.3 eV too wide for 32 semiconductors (at worst 1.0), and too narrow for five wide-gap oxides (0.5), seven wide-gap halides (1.0), and copper(I) oxide and halides (0.9). Quantum ESPRESSO's atomic code gives that change in the potential, and VASP the levels. Our own scripts trim the change, add it to the PAW data, choose the shells and radii, and find the band edges.", "caveats": ["Its base functional and its rule for d shells were kept here partly because the alternatives overshot measured gaps further, and this crystal may have been among those compared."]}, "caution": "Some of these results are doubtful; see the notes after them.", "structure": {"cell": {"a": 5.451}, "sites": [["Ga", "4a", 0, 0, 0], ["P", "4c", 0.25, 0.25, 0.25]], "relaxed_in": "r²SCAN", "starting_structure": "a measured one from the Crystallography Open Database"}, "values": {"band_gap_in_PBEsol-1/2_in_eV": 2.66, "excess_of_the_least_direct_gap_over_the_band_gap_in_PBEsol-1/2_in_eV": 0.14}, "notes_on_the_results": {"notes": ["Band gap in PBEsol-1/2, by VASP, on the structure that r²SCAN gave: 2.66 eV, indirect, from Γ to L. The least direct gap is 2.81 eV, at Γ.", "In plain PBEsol, the valence top's projection on the atoms' orbitals is 74% P p, 15% Ga p and 11% Ga d. Half an electron was taken from P 3p.", "The radius was scanned on a coarser k-mesh, where plain PBEsol gives a gap of 1.44 eV. With P 3p's potential cut off at 1.69, 1.98 and 2.31 Å, the gap is 2.58, 2.63 and 2.30 eV, so 1.87 Å was taken, at the peak of a curve through those.", "With the correction, Ga 4p holds 11% of the top on that mesh, short of the quarter from which a shell is corrected. Correcting it too, with a quarter of an electron from each bonded shell, would give 2.17 eV there, in place of 2.65. That threshold is only a convention, and a like crystal may fall on its other side.", "With the correction, the projection is 77% P p, 11% Ga p and 11% Ga d at the valence top, and 49% Ga s and 25% P s at the conduction bottom.", "Band gap in r²SCAN itself, by our DFT code in the ground state: 1.84 eV, indirect, from Γ to a point near k = (0.85, 0, 0). Here k is in the reciprocal axes of the conventional cell."]}, "run_times": {"this_calculation": ["VASP, PBEsol-1/2 ground state and band-edge search, with the coarser runs that choose the correction (2 atoms, 6×6×6 k-mesh): 44 s on 16 vCPUs (AMD EPYC)."]}}